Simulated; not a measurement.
{"title": "HCl replacing H on (*C)₃CH, on diamond(111), with one H on each top C atom", "sort": "exchange of an end group", "process": "chemical etching, by neutral molecules or atoms in a vacuum, with no ions, light or solvent", "equation": "(*C)₃CH + HCl(g) → (*C)₃CCl + H₂(g)", "notation": "A star marks an atom that is bound to the rest of the solid, a dot a dangling bond, and (g) one molecule or atom in the gas.", "surface": "diamond(111), with one H on each top C atom.", "molecules": ["HCl, hydrogen chloride"], "series": [{"series": "A molecule breaks one of a surface atom's bonds (the proton's relay: none; the surface: diamond(111), with one H on each top C atom; the site: 1; the bond: to H; the atom's end groups: H; the atom's bonds to the solid: 3)", "what_changes": "the etchant", "here": "HCl"}, {"series": "A molecule breaks one of a surface atom's bonds (the etchant: HCl; the proton's relay: none; the atom's end groups: H; the atom's bonds to the solid: 3; the kind of bond: an end group's)", "what_changes": "the surface and its site", "here": "diamond(111), with one H on each top C atom; site 1; (*C)₃CH; bond to H"}], "method": {"slab": "The slab was cut from the bulk crystal, with 3 bilayers and an H-capped back. The lowest bilayer and its H are held. For this record DFT relaxed all but the 48 held atoms of the slab's 128 (C₉₆H₃₂), in a periodic cell of 10.06 by 10.06 Å at 120° (0.88 nm²) that is 22.5 Å high. The cell's sides and the held atoms' places were set beforehand, with our DFT code, another plane-wave PAW code.", "dft": "Plane-wave PAW DFT in VASP 6.6.1, with a cutoff of 500 eV, a 2×2 mesh of k-points shifted from Γ by 0.5 and 0.5 of a step, Gaussian smearing of 0.01 eV and a dipole correction. Each gas is one molecule in a box, at the same cutoff. The PAW datasets are VASP's C_GW_new, Cl_h and H_GW, whose projectors are applied in real space on slabs. Structures were converged on r²SCAN+rVV10's own forces, to 0.03 eV/Å unless a doubt says otherwise, by our optimiser, in which a learned potential only chooses the next point. Each energy is then a single point from a fresh start, with its total moment held at a whole number. Where a closed shell on a slab had orbitals that polarise easily, or a narrow gap, a start with opposed moments was tried too, and a triplet if that won, if the gap was narrow or, in r²SCAN+rVV10, if one atom had filled and empty levels close together. A molecule with a small gap was tried at other total moments. Other methods began from r²SCAN+rVV10's moments, and on a slab kept an open shell's total. The lowest state is given, and that search can miss a lower one. The values in HSE06-D3(BJ), rev-vdW-DF2 and RPBE are such single points on r²SCAN+rVV10's structures, and not those methods' own minima or saddles. RPBE has no dispersion term, so can put a state that dispersion binds, as it does a large adsorbed molecule, far too high. Short launches in RPBE start each run, seed its spins, and print the charges of r²SCAN+rVV10's orbitals, which they then hold still. Their energies and forces, of which VASP can warn, aren't used. HSE06's exact exchange is on VASP's coarser grid (PRECFOCK = Fast), which by an estimate puts about 1% of such cases off by 0.02 to 0.05 eV, or over 10% of a small value.", "search": "Paths were searched with the potential PET-MAD (PET-MAD-S 1.6, learned from r²SCAN without spin), with D3(BJ) added. From 1 choice of reacting atoms it relaxed 98 poses with the bonds half made, tried to climb from 4 of them to saddles, and drove the bonds from 26 other starts, and found 5 paths, repeats included. 3 of the lowest paths were then tried in DFT. The record gives one that runs downhill from the gas if there is one, and otherwise the lowest, preferring those without side reactions. Each saddle has a negative curvature in DFT, and was followed down on both sides. A lower path, or another reaction altogether, may exist. Any barrier between the gas and the path's start wasn't searched for in DFT. Beside those counts, a second search from 23 new starts, with another learned potential, offered DFT no further path. The lowest product was also sought by a second search, from new starts.", "clusters": "A value “on a cluster” is the slab's in HSE06-D3(BJ), plus the named method's less HSE06-D3(BJ)'s on C4H11Cl, which is cut from each structure around the reacting atoms, with H on its 9 cut bonds. A gas is its own cluster. Those runs are PySCF's, all-electron and scalar-relativistic (X2C), with density fitting and no counterpoise correction. The functionals are in x2c-TZVPPall with added diffuse functions, and the VV10 and rVV10 terms are evaluated on densities that were converged without them. CCSD(T) is on restricted Hartree–Fock orbitals in x2c-TZVPPall, with a frozen core, and without the empty natural orbitals that MP2 and HSE06 hardly fill. MP2 adds those orbitals and the step to x2c-QZVPPall with diffuse functions, without extrapolating. Whatever the cluster leaves out, such as most of a molecule's binding by dispersion, stays the hybrid's. As a test of the cut, the change from r²SCAN+rVV10 to HSE06-D3(BJ) in the barrier differs by 0.03 eV between cluster and slab, or 1% of that value. In six steps of deposition, ωB97M-V's values on a cluster lay a mean 0.07 eV (6%) from its values on the whole slab in our DFT code, mostly binding more, and 0.19 eV (25%) for one adsorption.", "zero_point_terms": "They are harmonic, from the vibrations of 7 atoms at and around the reacting bonds, with all the others held. DFT's are from central differences of 0.03 Å, which soften the turning of an X–H, so that a free H₂'s or HF's reads up to about 200i cm⁻¹. "}, "known_errors": ["Where 17 saddles from the same search were set against experiments, mostly for small molecules on silicon and metals, r²SCAN+rVV10's energy from the gas was off by 0.38 eV on average (70% of their mean size), and too low in 16. Against seven measured activation energies of eliminations from silanes, halodisilanes and germanes in the gas, r²SCAN+rVV10 with zero-point terms was off by 0.18 eV on average (8%), and missed our mark on the changes between like reactions (0.28 eV off, or about 100% of their mean size). On those molecules ωB97M-V (7%) and CCSD(T) (5%) met our marks. The highest step of one atom's removal didn't predict the measured activation energies of eight whole etches of Si and SiO₂, and missed our mark. Three of those, all by halogens or their atoms, had a stage for which no path to a stable product was found, and the other five were off by 0.8 eV on average (about 80%). These checks, and any counts of repeated searches, are from calculations in our DFT code, another code. The quickest 26 of 28 steps that were searched afresh in both codes had the same sort of outcome, though in one a search found only a part of the path. Their r²SCAN+rVV10 barriers and other energies differed by a mean 0.018 eV (under 2%), and by at most 0.05 eV but for two reaction energies (0.13 and 0.28 eV), whose searches probably found different products. The other 2 weren't compared.", "In a random 44 steps with a whole barrier, a harder search from another seed moved that by a mean 0.04 eV (3%), and lowered no highest saddle by over 0.05 eV, but in two it found only a barrier 0.3 or 0.5 eV (5 or 48%) higher. Of eight with a partial or stray path, it lowered one by 1.05 eV (75% of those barriers' mean). Of 11 with no barrier, it gave a saddle in one. ", "Energies are electronic ones, extrapolated to no smearing, with no zero-point, thermal or entropy terms and no spin–orbit coupling. They hold for this slab and coverage, and the slab's size wasn't varied for this case."], "doubts": ["Some of these results are doubtful; see the notes after them."], "reacting_bonds": {"mechanism_searched": "The reacting C atom gains Cl, and the H atom from which it parts gains H.", "site_and_mechanism": "directly", "bonds_to_form": ["C81–Cl129", "H113–H130"], "bonds_to_break": ["Cl129–H130", "C81–H113"]}, "outcome": "One saddle was found on the path.", "values": [{"quantity": "barrier", "definition": "The energy of the saddle less that of the path's start.", "eV": {"r²SCAN+rVV10": 2.84, "CCSD(T) on a cluster": 3.51, "HSE06-D3(BJ)": 3.12, "rev-vdW-DF2": 2.66, "RPBE": 2.74, "ωB97M-V on a cluster": 3.23}, "agreement": "The slab's 3 methods with dispersion span 0.46 eV, or 16% of r²SCAN+rVV10's value.", "zero_point_term_to_add_eV": {"r²SCAN+rVV10": -0.18}}, {"quantity": "saddle's energy from the gas", "definition": "The energy of the saddle less that of the reactants apart. It's negative where the saddle lies below the gas's level.", "eV": {"r²SCAN+rVV10": 2.69, "CCSD(T) on a cluster": 3.37, "HSE06-D3(BJ)": 2.96, "rev-vdW-DF2": 2.53, "RPBE": 2.78, "ωB97M-V on a cluster": 3.09}, "agreement": "The slab's 3 methods with dispersion agree on the sign, and span 0.43 eV, or 16% of r²SCAN+rVV10's value. RPBE, without dispersion, has the same sign as r²SCAN+rVV10.", "zero_point_term_to_add_eV": {"r²SCAN+rVV10": -0.18}}, {"quantity": "reverse barrier", "definition": "The energy of the saddle less that of the path's end.", "eV": {"r²SCAN+rVV10": 2.13, "CCSD(T) on a cluster": 2.78, "HSE06-D3(BJ)": 2.34, "rev-vdW-DF2": 2.05, "RPBE": 1.77, "ωB97M-V on a cluster": 2.5}, "agreement": "The slab's 3 methods with dispersion span 0.29 eV, or 14% of r²SCAN+rVV10's value.", "zero_point_term_to_add_eV": {"r²SCAN+rVV10": 0.0}}, {"quantity": "largest rise", "definition": "Each method's own largest rise from one state to a later one, between the reactants and the products, among the states that it calculated. In r²SCAN+rVV10 it's from the path's start to the saddle.", "eV": {"r²SCAN+rVV10": 2.84, "CCSD(T) on a cluster": 3.51, "HSE06-D3(BJ)": 3.12, "rev-vdW-DF2": 2.66, "RPBE": 2.78, "ωB97M-V on a cluster": 3.23}, "agreement": "The slab's 3 methods with dispersion span 0.46 eV, or 16% of r²SCAN+rVV10's value.", "zero_point_term_to_add_eV": {"r²SCAN+rVV10": -0.18}}, {"quantity": "adsorption energy", "definition": "The energy of the path's start less that of the reactants apart. It's negative where the gas binds, before it reacts. Only places near the reacting sites were searched.", "eV": {"r²SCAN+rVV10": -0.15, "CCSD(T) on a cluster": -0.14, "HSE06-D3(BJ)": -0.16, "rev-vdW-DF2": -0.13, "RPBE": 0.04, "ωB97M-V on a cluster": -0.14}, "agreement": "The slab's 3 methods with dispersion agree on the sign, and span 0.03 eV, or 20% of r²SCAN+rVV10's value. RPBE, without dispersion, has the opposite sign to r²SCAN+rVV10.", "zero_point_term_to_add_eV": {"r²SCAN+rVV10": 0.0}}, {"quantity": "reaction energy", "definition": "The energy of the products apart less that of the reactants apart. It's negative where the step releases energy. The surface after was relaxed from this path's end, and may not be in its lowest form.", "eV": {"r²SCAN+rVV10": 0.6, "CCSD(T) on a cluster": 0.65, "HSE06-D3(BJ)": 0.68, "rev-vdW-DF2": 0.52, "RPBE": 0.99, "ωB97M-V on a cluster": 0.65}, "agreement": "The slab's 3 methods with dispersion agree on the sign, and span 0.16 eV, or 27% of r²SCAN+rVV10's value. RPBE, without dispersion, has the same sign as r²SCAN+rVV10.", "zero_point_term_to_add_eV": {"r²SCAN+rVV10": -0.21}}, {"quantity": "reaction energy before anything leaves", "definition": "The energy of the path's end less that of the reactants apart.", "eV": {"r²SCAN+rVV10": 0.55, "CCSD(T) on a cluster": 0.59, "HSE06-D3(BJ)": 0.62, "rev-vdW-DF2": 0.47, "RPBE": 1.01, "ωB97M-V on a cluster": 0.59}, "agreement": "The slab's 3 methods with dispersion agree on the sign, and span 0.15 eV, or 27% of r²SCAN+rVV10's value. RPBE, without dispersion, has the same sign as r²SCAN+rVV10.", "zero_point_term_to_add_eV": {"r²SCAN+rVV10": -0.18}}, {"quantity": "desorption energy of what leaves", "definition": "The energy of the products apart less that of the path's end. It includes the surface's relaxation afterwards, and no barrier to it was searched for.", "eV": {"r²SCAN+rVV10": 0.05, "CCSD(T) on a cluster": 0.06, "HSE06-D3(BJ)": 0.06, "rev-vdW-DF2": 0.05, "RPBE": -0.02, "ωB97M-V on a cluster": 0.06}, "agreement": "The slab's 3 methods with dispersion agree on the sign, and span 0.01 eV.", "zero_point_term_to_add_eV": {"r²SCAN+rVV10": -0.03}}], "rate_constants": {"about": "log₁₀ of rates in s⁻¹ over one saddle at one site, by harmonic transition-state theory. Each takes its method's energies, and r²SCAN+rVV10's quantum vibrations of the atoms that the zero-point terms cover, with those under 50 cm⁻¹ raised to that. The spread is that of the methods with dispersion. It isn't the whole error, since tunnelling, other paths, anharmonic motion and the other atoms' entropy are left out. None is given where a barrier is too low for the theory, or from a molecule that the method binds by under 3kT. They haven't been checked against measurements, and aren't rates of growth or etching.", "tables": [{"of": "From the gas over the saddle. It's for a free site and an ideal gas at 1 Torr, and holds while adsorbed molecules mostly desorb again. None is given where they would mostly fill the site.", "rates": [{"celsius": 25, "log10_per_second": {"r²SCAN+rVV10": -38.7, "CCSD(T) on a cluster": -50.2, "HSE06-D3(BJ)": -43.3, "rev-vdW-DF2": -36.0, "RPBE": -40.3, "ωB97M-V on a cluster": -45.5}, "spread_in_decades": 14.2}, {"celsius": 250, "log10_per_second": {"r²SCAN+rVV10": -20.0, "CCSD(T) on a cluster": -26.5, "HSE06-D3(BJ)": -22.6, "rev-vdW-DF2": -18.5, "RPBE": -20.9, "ωB97M-V on a cluster": -23.9}, "spread_in_decades": 8.0}, {"celsius": 600, "log10_per_second": {"r²SCAN+rVV10": -9.8, "CCSD(T) on a cluster": -13.7, "HSE06-D3(BJ)": -11.3, "rev-vdW-DF2": -8.8, "RPBE": -10.3, "ωB97M-V on a cluster": -12.1}, "spread_in_decades": 4.9}]}, {"of": "From the path's start over the saddle. The molecule can desorb instead, so this doesn't rank gases by how readily they react.", "rates": [{"celsius": 25, "log10_per_second": {"r²SCAN+rVV10": -32.9, "CCSD(T) on a cluster": -44.3, "HSE06-D3(BJ)": -37.7, "rev-vdW-DF2": -29.9, "RPBE": null, "ωB97M-V on a cluster": -39.5}, "spread_in_decades": 14.4}, {"celsius": 250, "log10_per_second": {"r²SCAN+rVV10": -13.5, "CCSD(T) on a cluster": -19.9, "HSE06-D3(BJ)": -16.2, "rev-vdW-DF2": null, "RPBE": null, "ωB97M-V on a cluster": null}}]}]}, "notes": ["A separate search over sites and conformers found no product of this equation alone that lies more than 0.05 eV below this path's.", "The first search's path had its top at +2.69 eV from the reactants apart in r²SCAN+rVV10, and a saddle at which none of the step's bonds was clearly changing. So the search was repeated from another seed. That gave a path whose saddles and end reach +2.69 eV, and whose reaction energy, with any further reactions, is +0.60 eV. It was less sound or not clearly better, so this record gives the first. The first's reaction energy is +0.60 eV."], "states": {"about": "All of these are r²SCAN+rVV10's, unless a key names another method. An atom's number is its place in the cell, and a bonded neighbour is any atom within about 1.3 times the sum of the covalent radii, which at a saddle can be a mere contact. Energies count from the surface before the step, with any arriving gas far away. An imaginary wavenumber is from DFT's curvature along a direction that the optimiser's model gave, so its size is roughly a lower limit. Stiff vibrations are the harmonic ones above 1300 cm⁻¹, of the atoms around the reacting bonds alone. A slab's gap and edges are those of the whole thin slab at its k-points, surface states and underside included, so they aren't the material's own. Those points omit Γ, so they can overstate even the slab's gap, and serve only to compare states. Where a molecule has no bound empty level, its LUMO is a state of its box. The dipole is the whole cell's, and is positive where its positive end is on top. Bader's charges are from VASP's smooth valence density, in basins that critic2 found, and in tests lay up to 0.23 e from those of our DFT code (about 6% of Si's, and 10% of H's). ", "in_order": [{"state": "the surface before the step", "is": "a minimum", "lengths_Å": {"C81–H113": 1.11}, "stiff_vibrations_per_cm": [1313, 1314, 2924], "bonded_neighbours_Å": {"C81": "H113 1.11, C80 1.53, C65 1.53, C77 1.53", "H113": "C81 1.11"}, "bader_charges_e": {"C81": 0.02, "H113": -0.03}, "gap_eV": {"r²SCAN+rVV10": 3.38, "HSE06-D3(BJ)": 3.75}, "band_edges_from_the_vacuum_eV": {"r²SCAN+rVV10": {"highest_filled": -3.98, "lowest_empty": -0.59}, "HSE06-D3(BJ)": {"highest_filled": -4.41, "lowest_empty": -0.66}}, "dipole_e_Å": -0.03}, {"state": "the arriving gas", "is": "a molecule of HCl", "lengths_Å": {"Cl129–H130": 1.28}, "stiff_vibrations_per_cm": [2979], "bonded_neighbours_Å": {"Cl129": "H130 1.28", "H130": "Cl129 1.28"}, "bader_charges_e": {"Cl129": -0.3, "H130": 0.3}, "homo_lumo_gap_eV": {"r²SCAN+rVV10": 7.79, "HSE06-D3(BJ)": 8.3}}, {"state": "the path's start", "is": "a minimum", "energy_eV": -0.15, "lengths_Å": {"C81–Cl129": 4.25, "H113–H130": 2.03, "Cl129–H130": 1.28, "C81–H113": 1.11}, "stiff_vibrations_per_cm": [1304, 2868, 2906], "bonded_neighbours_Å": {"C81": "H113 1.11, C65 1.53, C80 1.53, C77 1.53", "H113": "C81 1.11", "Cl129": "H130 1.28", "H130": "Cl129 1.28"}, "bader_charges_e": {"C81": 0.02, "H113": -0.05, "Cl129": -0.32, "H130": 0.3, "sum over the atoms from the gas": -0.02}, "gap_eV": {"r²SCAN+rVV10": 3.38, "HSE06-D3(BJ)": 3.78}, "dipole_e_Å": -0.26}, {"state": "the saddle", "is": "a saddle", "energy_eV": 2.69, "lengths_Å": {"C81–Cl129": 3.96, "H113–H130": 0.77, "Cl129–H130": 2.3, "C81–H113": 2.56}, "angles_deg": {"H130–Cl129–C81": 41, "H113–C81–Cl129": 51, "Cl129–H130–H113": 175, "C81–H113–H130": 92}, "imaginary_wavenumber_per_cm": 269, "stiff_vibrations_per_cm": [1317, 1325, 3889], "bonded_neighbours_Å": {"C81": "C80 1.47, C65 1.47, C77 1.47", "H113": "H130 0.77", "Cl129": "none", "H130": "H113 0.77"}, "bader_charges_e": {"C81": -0.04, "H113": -0.15, "Cl129": -0.73, "H130": 0.13}, "gap_eV": {"r²SCAN+rVV10": 0.78, "HSE06-D3(BJ)": 1.35}, "dipole_e_Å": -1.4}, {"state": "the path's end", "is": "a minimum", "energy_eV": 0.55, "lengths_Å": {"C81–Cl129": 1.88, "H113–H130": 0.75, "Cl129–H130": 3.22, "C81–H113": 5.02}, "stiff_vibrations_per_cm": [4351], "bonded_neighbours_Å": {"C81": "C77 1.53, C80 1.53, C65 1.53, Cl129 1.88", "H113": "H130 0.75", "Cl129": "C81 1.88", "H130": "H113 0.75"}, "bader_charges_e": {"C81": 0.1, "H113": -0.02, "Cl129": -0.35, "H130": 0.01}, "gap_eV": {"r²SCAN+rVV10": 3.46, "HSE06-D3(BJ)": 3.83}, "dipole_e_Å": -0.25}, {"state": "the surface after the step", "is": "a minimum", "lengths_Å": {"C81–Cl129": 1.87}, "bonded_neighbours_Å": {"C81": "C77 1.53, C80 1.53, C65 1.53, Cl129 1.87", "Cl129": "C81 1.87"}, "bader_charges_e": {"C81": 0.1, "Cl129": -0.35}, "gap_eV": {"r²SCAN+rVV10": 3.46, "HSE06-D3(BJ)": 3.83}, "band_edges_from_the_vacuum_eV": {"r²SCAN+rVV10": {"highest_filled": -4.43, "lowest_empty": -0.96}, "HSE06-D3(BJ)": {"highest_filled": -4.87, "lowest_empty": -1.04}}, "dipole_e_Å": -0.25}, {"state": "the leaving gas", "is": "a molecule of H₂", "lengths_Å": {"H113–H130": 0.74}, "stiff_vibrations_per_cm": [4375], "bonded_neighbours_Å": {"H113": "H130 0.74", "H130": "H113 0.74"}, "bader_charges_e": {"H113": 0.03, "H130": -0.03}, "homo_lumo_gap_eV": {"r²SCAN+rVV10": 10.86, "HSE06-D3(BJ)": 11.46}}]}, "structures": {"about": "Positions in Å of the reacting groups and the atoms that hold them, with the vacuum along +z. The minima and saddles are r²SCAN+rVV10's. The slab is periodic in its plane, so two bonded atoms may be printed a cell apart.", "the path's start": "C65 2.52 5.81 11.21; C77 0.00 5.81 11.21; C80 1.26 3.63 11.21; C81 1.26 5.08 11.70; H113 1.25 5.09 12.80; Cl129 2.45 4.35 15.71; H130 2.26 4.45 14.45", "the saddle": "C65 2.51 5.80 11.26; C77 0.00 5.81 11.25; C80 1.26 3.63 11.26; C81 1.26 5.08 11.49; H113 0.59 5.39 13.94; Cl129 3.18 3.98 14.77; H130 1.23 5.05 14.19", "the path's end": "C65 2.52 5.81 11.23; C77 -0.01 5.81 11.23; C80 1.26 3.62 11.23; C81 1.26 5.08 11.70; H113 -1.81 6.79 15.29; Cl129 1.26 5.08 13.57; H130 -1.15 6.45 15.22"}, "notes_on_the_results": {"doubts": ["At the saddle none of the step's own bonds is clearly forming or breaking: each is either well beyond a bond's length or little changed by the unstable mode, in which H113 moves most. So it's either a very loose saddle or that of another motion on the way, such as a group's turning. Values that rest on it are this path's, and a better path may lie lower."]}, "run_times": ["search for the step's paths with the learned potential PET-MAD and D3(BJ), 2 runs (130 atoms): 4,583 to 6,789 s each on 16 vCPUs (AMD EPYC).", "starts for a second search with the learned potential PET-MAD and D3(BJ), 2 runs (130 atoms): 357 to 425 s each on 8 vCPUs (AMD EPYC, Intel Xeon).", "searches for saddles and their ends with a learned potential, and not DFT, 2 runs (130 atoms): 39 to 58 s each on one shared H100.", "search for the lowest product with the learned potential PET-MAD and D3(BJ) (130 atoms): 203 s on 16 vCPUs (AMD EPYC).", "first guesses at the step's saddles with the learned potential PET-MAD and D3(BJ) (130 atoms): 396 s on 16 vCPUs (AMD EPYC).", "relaxations with a learned potential, and not DFT (128 atoms): 15 s on one shared H100.", "checks of the proposed structures with the learned potential PET-MAD and D3(BJ) (130 atoms): 31 s on 8 vCPUs (AMD EPYC).", "single points on a second search's paths with the learned potential PET-MAD and D3(BJ) (130 atoms): 36 s on 4 vCPUs (AMD EPYC).", "single points of a molecule or a capped cluster in HSE06-D3(BJ), ωB97M-V, r²SCAN+rVV10, in a triple-zeta basis, in PySCF, 7 runs (2 to 16 atoms): 5 to 126 s each on 8 vCPUs (AMD EPYC, Intel Xeon).", "CCSD(T) of a molecule or a capped cluster in a triple-zeta basis, with MP2 in a quadruple-zeta one, in PySCF, 7 runs (2 to 16 atoms): 4 to 94 s each on 8 vCPUs (AMD EPYC, Intel Xeon)."]}